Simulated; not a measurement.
{"material": "amorphous In₁₉Sb₈Te₇₃", "family": "selector and phase-change alloys", "design": {"base": "Te", "second": "Sb", "second_percent": 8, "third": "In", "third_percent": 19, "fourth": null, "fourth_percent": 0}, "nominal_atomic_percent": {"In": 19.0, "Sb": 8.0, "Te": 73.0}, "method": "One cell of this glass, which learned potentials quenched from the melt and DFT then relaxed. One cell's values scatter about the glass's. The melts were cooled under a load, which was chosen to bring six trial glasses near their measured densities. So fast a quench leaves more disorder than a real glass has, and the composition may really crystallise or unmix. VASP then calculated the cells in r²SCAN+rVV10 at one k-point, without spin. A cell counts as relaxed if no force is over 0.15 eV/Å. A learned potential proposes how the ions follow a strain or a field, and directions in which it slides are pinned. That can leave one cell's modulus a fifth too high. The moduli are Voigt's averages, an upper bound. Neighbours are counted within 0.4 Å of the sum of their covalent radii but not across four-membered rings, and their means are over the atoms. The mean bond length averages each kind of bond's median. The formation energy is from the elements' crystals and molecules, whose runs had their own cutoff and k-meshes, with no correction. The electrons' responses are plain r²SCAN's. The spectrum is of independent electrons on a finer mesh, with the empty bands raised by HSE06's shift. Tauc's line is fitted where α is 100,000 to 400,000 per cm. The index is at 1550 nm, from that spectrum alone. The index leaves out the defects' absorption, below the Tauc gap or under 0.25 eV in r²SCAN. A nearly gapless cell's index can be a fifth from the others'.", "check_against_measurements": {"summary": "Against measurements on chalcogenide films and glasses, this method's mean error, and its root-mean-square error in a change, were: density 3% low and 4% (32 cases, and 1 with no value); Young's modulus 14% low and 20% (32 cases); index 7% high and 11% (18 cases); dielectric constant κ 4% high and 24% (8 cases, and 2 with no value); Tauc gap 22% low and 29% (27 cases). Over amorphous materials of all sorts, they were 1% high and 2% for 50 bond lengths, and 1% high and 13% for 53 coordination numbers. Between like materials the Tauc gap did no better than predicting no change. There were too few cases to judge dielectric constant κ. No formation energy or thermal conductivity was compared.", "properties": {"density": {"bar": "met", "least_change_taken_as_resolved": "10%"}, "Young's modulus": {"bar": "missed, with an error in a change of 20%, against a bar of 13% and 44% for predicting no change", "least_change_taken_as_resolved": "22%"}, "refractive index": {"bar": "missed, with an error in a change of 11%, against a bar of 3.5% and 22% for predicting no change", "least_change_taken_as_resolved": "13%"}, "mean bond length": {"bar": "missed, with an error in a change of 2.7% among films, against a bar of 2% and 22% for predicting no change", "least_change_taken_as_resolved": "4%"}, "mean coordination number": {"bar": "missed, with an error in a change of 13% (15% among films), against a bar of 10% and 69% for predicting no change", "least_change_taken_as_resolved": "17%"}}, "failed": {"Tauc gap, between like materials": "an error in a change of 29%, against a bar of 9% and 24% for predicting no change"}}, "atoms_in_the_cell": {"In": 18, "Sb": 8, "Te": 71}, "density_g_per_cm3": 5.656, "youngs_modulus_gpa": 18.105, "mean_coordination": 2.763, "mean_bond_length_angstrom": 2.852, "formation_energy_ev_per_atom": -0.107, "bulk_modulus_gpa": 16.403, "shear_modulus_gpa": 6.879, "failures": [], "structure_from_the_learned_potential": {"cubic_cell_side_angstrom": 15.035, "positions_angstrom": {"In": [[10.529, 14.92, 6.602], [1.52, 4.937, 14.448], [12.659, 5.373, 1.78], [7.719, 3.211, 3.227], [0.35, 0.527, 10.036], [5.799, 11.817, 12.432], [0.91, 4.606, 8.273], [2.409, 0.164, 3.811], [6.009, 11.807, 4.632], [9.157, 5.811, 13.58], [6.696, 7.673, 5.012], [11.295, 0.847, 10.471], [9.796, 9.982, 12.532], [4.765, 0.84, 11.155], [0.364, 8.334, 8.97], [2.389, 10.47, 11.36], [10.803, 12.126, 0.06], [1.024, 11.689, 2.143]], "Sb": [[8.369, 9.659, 1.15], [12.919, 12.56, 11.207], [13.199, 6.71, 5.656], [11.893, 2.307, 14.257], [5.637, 0.943, 6.536], [5.1, 1.085, 0.711], [3.82, 12.527, 8.238], [9.968, 9.115, 4.003]], "Te": [[2.795, 6.85, 8.203], [8.547, 6.051, 3.352], [6.559, 13.481, 8.073], [6.563, 14.533, 4.201], [3.11, 8.265, 0.05], [10.354, 4.241, 0.643], [12.715, 7.882, 2.999], [8.333, 12.993, 1.278], [5.147, 2.803, 9.204], [13.581, 0.336, 12.191], [6.843, 13.936, 14.144], [6.934, 4.623, 12.277], [5.258, 3.363, 4.665], [11.834, 3.912, 4.696], [2.865, 0.194, 6.589], [5.741, 10.514, 2.098], [9.731, 1.943, 12.533], [12.655, 9.789, 10.042], [14.063, 6.377, 14.499], [2.291, 5.816, 11.845], [7.965, 2.819, 9.361], [0.84, 8.164, 11.876], [10.286, 12.78, 12.404], [4.55, 8.387, 3.415], [9.588, 13.196, 4.53], [13.144, 4.427, 12.667], [7.162, 9.51, 13.432], [14.249, 11.343, 13.454], [14.525, 9.264, 6.194], [3.782, 10.842, 6.029], [11.213, 9.337, 14.881], [1.789, 2.851, 10.216], [13.133, 1.193, 6.651], [12.173, 14.039, 1.426], [3.284, 11.338, 13.882], [2.762, 14.101, 13.893], [0.911, 2.292, 0.229], [4.878, 10.414, 10.043], [7.205, 2.842, 0.536], [3.876, 2.296, 13.468], [1.426, 3.298, 5.87], [10.197, 1.852, 3.638], [6.528, 5.701, 7.026], [14.204, 3.07, 2.369], [10.634, 7.761, 6.601], [3.496, 5.766, 1.139], [0.74, 11.241, 9.234], [5.589, 6.679, 11.045], [11.756, 11.33, 4.258], [14.401, 14.05, 7.93], [2.618, 13.996, 11.011], [6.982, 14.079, 10.869], [7.934, 10.076, 5.898], [0.071, 12.425, 4.649], [14.65, 15.001, 3.695], [0.849, 8.906, 1.583], [13.64, 6.098, 8.769], [11.194, 6.313, 11.659], [2.239, 7.525, 5.546], [3.366, 13.282, 2.012], [10.42, 13.614, 9.058], [0.773, 5.434, 4.244], [10.016, 8.78, 10.05], [12.236, 2.817, 8.746], [12.241, 10.728, 7.159], [9.557, 5.086, 6.234], [7.504, 6.943, 0.798], [7.134, 7.603, 8.952], [14.647, 13.449, 0.234], [3.321, 2.661, 2.572], [8.627, 2.028, 6.738]]}}, "structure_relaxed_by_dft": {"cubic_cell_side_angstrom": 15.259, "positions_angstrom": {"In": [[10.753, 15.175, 6.89], [1.442, 4.945, 14.551], [12.891, 5.581, 1.624], [7.848, 3.43, 3.168], [0.372, 0.61, 10.25], [5.77, 12.142, 12.737], [0.749, 4.745, 8.359], [2.611, 0.293, 3.764], [6.109, 11.951, 4.633], [9.094, 5.881, 13.831], [6.771, 7.778, 4.993], [11.554, 0.876, 10.728], [9.82, 10.157, 12.847], [4.831, 0.978, 11.231], [0.272, 8.449, 9.236], [2.554, 10.563, 11.398], [11.095, 12.033, 0.285], [1.2, 11.899, 2.189]], "Sb": [[8.166, 9.737, 1.066], [13.108, 12.751, 11.574], [13.399, 6.842, 5.637], [12.059, 2.406, 14.501], [5.867, 0.737, 6.551], [5.369, 0.969, 0.476], [4.02, 12.708, 8.264], [10.202, 9.379, 4.091]], "Te": [[2.671, 6.979, 8.393], [8.59, 6.273, 3.153], [6.678, 13.664, 8.195], [6.723, 14.65, 4.109], [3.175, 8.438, 15.157], [10.526, 4.394, 0.618], [13.028, 8.012, 3.01], [8.669, 12.474, 1.658], [5.327, 2.815, 9.192], [13.837, 0.351, 12.432], [7.116, 14.251, 14.308], [6.934, 4.555, 12.506], [5.408, 3.424, 4.629], [11.95, 3.964, 4.905], [3.077, 0.128, 6.546], [5.548, 10.617, 2.132], [9.925, 1.964, 12.739], [12.855, 9.954, 10.374], [14.172, 6.409, 14.468], [1.955, 5.704, 11.833], [8.123, 2.912, 9.502], [0.963, 8.309, 12.08], [10.496, 12.933, 12.868], [4.556, 8.373, 3.411], [9.847, 13.522, 4.793], [13.128, 4.451, 12.744], [7.108, 9.704, 13.591], [14.413, 11.502, 13.83], [14.684, 9.386, 6.368], [3.947, 10.912, 6.119], [11.164, 9.218, 15.139], [1.924, 2.901, 10.107], [13.358, 1.279, 6.844], [12.473, 13.995, 1.63], [3.195, 11.642, 13.95], [2.8, 14.511, 13.926], [0.701, 2.396, 0.323], [5.084, 10.668, 10.193], [7.624, 2.583, 0.515], [3.92, 2.279, 13.615], [1.44, 3.49, 5.958], [10.293, 2.037, 3.702], [6.554, 5.779, 6.992], [14.439, 3.357, 2.479], [10.725, 7.83, 6.489], [3.383, 5.936, 1.006], [0.591, 11.374, 9.567], [5.717, 6.61, 11.138], [12.0, 11.622, 4.584], [14.643, 14.372, 8.108], [2.699, 14.313, 11.063], [7.038, 14.458, 11.372], [8.027, 10.193, 5.89], [0.176, 12.681, 4.683], [15.038, 0.002, 3.777], [0.955, 9.175, 1.447], [13.734, 6.253, 8.946], [11.106, 6.441, 11.821], [2.328, 7.684, 5.729], [3.438, 13.612, 1.881], [10.538, 13.927, 9.362], [0.821, 5.607, 4.318], [10.191, 8.972, 10.353], [12.48, 2.871, 8.973], [12.486, 10.87, 7.39], [9.66, 5.091, 6.303], [7.247, 6.714, 0.715], [7.368, 7.405, 9.118], [14.9, 13.622, 0.299], [3.558, 2.761, 2.611], [8.855, 2.122, 6.884]]}}, "run_times": ["melt and quench on a learned NEP in LAMMPS, and an anneal on PET-MAD-S 1.6, 6 runs (97 to 103 atoms): 1,127 to 1,364 s each on 4 vCPUs (AMD EPYC).", "r²SCAN+rVV10 relaxation in VASP, 6 runs (97 to 103 atoms): 718 to 2,279 s each on 16 vCPUs (AMD EPYC, Intel Xeon).", "r²SCAN response to a field in VASP (97 atoms): 11,735 s on 16 vCPUs (AMD EPYC).", "r²SCAN+rVV10 force constants in VASP (97 atoms): 595 s on 16 vCPUs (Intel Xeon).", "r²SCAN+rVV10 elastic constants in VASP, 6 runs (97 to 103 atoms): 1,002 to 1,701 s each on 16 vCPUs (AMD EPYC, Intel Xeon).", "HSE06 levels in VASP, 4 runs (97 to 103 atoms): 258 to 451 s each on 16 vCPUs (AMD EPYC, Intel Xeon).", "r²SCAN optical spectrum in VASP, 4 runs (97 to 103 atoms): 439 to 1,146 s each on 16 vCPUs (Intel Xeon).", "r²SCAN response to a field in VASP, with no result, 3 runs: 107 to 10,652 s each on 16 vCPUs (AMD EPYC)."]}